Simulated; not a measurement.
{"series": "desorption of a radical, as the reaction changes (crystal: diamond; face: (001)-2×1; cover of the other sites: H; other atom's group: H; at a surface C atom)", "what_changes": "the reaction", "about": "These values are gathered from the members' own records, and the series may have further members that aren't given here. A pair of members is compared in the methods that have both. The methods disagree on it if two put it in opposite orders, each by more than any stated margin, and it's otherwise too close to tell if one is within that margin. Signs are counted likewise. A percentage is null where the mean size is within the margin. Agreement between methods doesn't show that they're right.", "quantities": [{"quantity": "the desorption energy, in eV", "methods_and_checks": ["Plane-wave PAW DFT on slabs in the DFT code, with no zero-point terms. A learned potential proposed the structures, r²SCAN+rVV10 converged them, and any other method is a single point on those. Too few measurements were found to check this sort of step. Against the measured barrier to methyl's desorption from GaAs(001), whose face and coverage needn't be ours, r²SCAN+rVV10 was 0.37 eV too low (19% of its size). On the same structures the error was 0.26 eV (13%) in HSE06-D3(BJ), 0.36 eV (18%) in rev-vdW-DF2, 0.74 eV (38%) in RPBE. RPBE has no dispersion term, so can put a state that dispersion binds, as it does a large adsorbed molecule, far too high. The methods' agreement is therefore also counted without it."], "members": [{"member": "CH₃* → CH₃(g)", "r²SCAN+rVV10": 3.77, "HSE06-D3(BJ)": 4.02, "rev-vdW-DF2": 4.03, "RPBE": 3.31, "ωB97M-V": 4.24}, {"member": "Cl* → Cl(g)", "r²SCAN+rVV10": 3.92, "HSE06-D3(BJ)": 4.01, "rev-vdW-DF2": 4.05, "RPBE": 3.4, "ωB97M-V": 4.17}, {"member": "H* → H(g)", "r²SCAN+rVV10": 4.58, "HSE06-D3(BJ)": 4.64, "rev-vdW-DF2": 4.74, "RPBE": 4.44, "ωB97M-V": 4.84}, {"member": "NH₂* → NH₂(g)", "r²SCAN+rVV10": 3.89, "HSE06-D3(BJ)": 4.08, "rev-vdW-DF2": 4.15, "RPBE": 3.42, "ωB97M-V": 4.3}, {"member": "SiH₃* → SiH₃(g)", "r²SCAN+rVV10": 3.46, "HSE06-D3(BJ)": 3.7, "rev-vdW-DF2": 3.58, "RPBE": 2.79, "ωB97M-V": 3.94}], "agreement": {"margin": 0.03, "all methods but RPBE": {"on_each_member's_sign": {"agree": 5, "disagree": 0}, "on_each_pair's_order": {"agree": 8, "disagree": 1, "too_close_to_tell": 1}}, "all methods": {"on_each_member's_sign": {"agree": 5, "disagree": 0}, "on_each_pair's_order": {"agree": 8, "disagree": 1, "too_close_to_tell": 1}}, "HSE06-D3(BJ) against r²SCAN+rVV10": {"on_each_member's_sign": {"agree": 5, "disagree": 0}, "on_each_pair's_order": {"agree": 8, "disagree": 0, "too_close_to_tell": 2}, "mean_difference": 0.166, "mean_absolute_difference_as_percent_of_the_mean_size": 4.2, "mean_absolute_difference_in_changes_between_members_as_percent_of_their_mean_size": 22.2}, "rev-vdW-DF2 against r²SCAN+rVV10": {"on_each_member's_sign": {"agree": 5, "disagree": 0}, "on_each_pair's_order": {"agree": 8, "disagree": 0, "too_close_to_tell": 2}, "mean_difference": 0.186, "mean_absolute_difference_as_percent_of_the_mean_size": 4.7, "mean_absolute_difference_in_changes_between_members_as_percent_of_their_mean_size": 17.2}, "ωB97M-V against r²SCAN+rVV10": {"on_each_member's_sign": {"agree": 5, "disagree": 0}, "on_each_pair's_order": {"agree": 8, "disagree": 1, "too_close_to_tell": 1}, "mean_difference": 0.374, "mean_absolute_difference_as_percent_of_the_mean_size": 9.5, "mean_absolute_difference_in_changes_between_members_as_percent_of_their_mean_size": 28.0}, "RPBE against r²SCAN+rVV10": {"on_each_member's_sign": {"agree": 5, "disagree": 0}, "on_each_pair's_order": {"agree": 9, "disagree": 0, "too_close_to_tell": 1}, "mean_difference": -0.452, "mean_absolute_difference_as_percent_of_the_mean_size": 11.5, "mean_absolute_difference_in_changes_between_members_as_percent_of_their_mean_size": 46.9}}}]}